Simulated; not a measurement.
{"material": "β-Ga₂O₃/β-Al₀.₇₅Ga₁.₂₅O₃ on β-Al₀.₅Ga₁.₅O₃(001)", "family": "junctions of β-Ga₂O₃'s alloys", "design": {"substrate": "beta-Al0.5Ga1.5O3", "face": "001", "first": "beta-Ga2O3", "second": "beta-Al0.75Ga1.25O3"}, "junction": "β-Ga₂O₃/β-Al₀.₇₅Ga₁.₂₅O₃ on β-Al₀.₅Ga₁.₅O₃(001)", "structure": "β-gallia", "substrate": "β-Al₀.₅Ga₁.₅O₃", "face": "(001)", "method": {"program": "dft", "version": "0.2.0 for most permittivities and relaxations of superlattices", "settings": "PAW at 520 eV. Each layer is relaxed in r²SCAN as a strained bulk crystal. Its band edges are those of a dielectric-dependent hybrid, which is PBE0 with its share of exact exchange set once to the inverse of the layer's electronic permittivity in r²SCAN. r²SCAN adds the shifts from a finer k-mesh and from spin–orbit coupling. The potentials at the atoms of an r²SCAN superlattice line up the two layers, whose middles are held while the interfaces relax, and the barriers are the mean of its two interfaces'."}, "check_against_measurements": {"summary": "The barrier for electrons was compared with 10 measured junctions of β-(Al,Ga)₂O₃ on β-Ga₂O₃ (Bhuiyan et al., 2020, 2021 and 2023; Wakabayashi et al., 2018), each a valence offset from photoemission plus measured gaps, with up to 52% Al, which was rounded to eighths. Its mean error was 0.07 eV in a value and 0.12 eV in a change between two junctions, but nine of the ten come from one laboratory and are uncertain by 0.15 to 0.2 eV, and four are on (100), which isn't offered here since its calculated value depends by up to 0.2 eV on where the alloy's cell is cut. The barrier for holes, on which the type of alignment rests, failed its check, and the face's effect, alloys with In or more Al, other substrates and the gaps are unchecked.", "properties": {"barrier for electrons": {"bar": "met", "least_change_taken_as_resolved": "0.2 eV"}}, "failed": {"barrier for holes": "an error in a change of 0.133 eV, against a bar of 0.06 and 0.125 for predicting no change"}}, "warnings": "An alloy is one small ordered cell, the interfaces are undoped, and the atoms don't vibrate. Whether a layer could be grown, or would relax its strain, separate or take another structure, is untested.", "definitions": "The barrier for electrons is the second layer's conduction edge less the first's, and that for holes is the first's valence edge less the second's. Of the four methods, the last is the result, and the only one that the check against measurements speaks of. The substrate only sets the lattice in the plane. Strain is positive under tension, against a lattice that in an alloy is interpolated linearly between calculated ones.", "barriers_from_the_first_layer_into_the_second_eV": {"r²SCAN": {"electrons": 0.605, "holes": -0.123}, "HSE06": {"electrons": 0.573, "holes": -0.107}, "dielectric-dependent hybrid": {"electrons": 0.666, "holes": 0.052}, "that hybrid with spin–orbit coupling": {"electrons": 0.666, "holes": 0.052}}, "calculated_alignment": "between straddling and staggered, as one barrier is under 0.1 eV", "layers": [{"material": "β-Ga₂O₃", "is_an_ordered_model_of_an_alloy": false, "strains_along_the_cell_vectors_in_the_plane_percent": [-0.91, -1.05], "principal_strains_in_the_plane_percent": [-1.05, -0.91], "strain_along_the_growth_percent": 0.63, "mean_bonds_A": {"Ga–O": 1.989, "Ga–O in tetrahedra": 1.839}, "electronic_permittivity_r2scan": 3.76, "share_of_exact_exchange": 0.266, "orbitals_of_the_edges_r2scan": {"valence": {"O 2p": 0.986, "Ga 3d": 0.007}, "conduction": {"O 2s": 0.321, "O 2p": 0.009, "Ga 4s": 0.654, "Ga 4p": 0.015}}, "gap_eV": {"r²SCAN": 3.12, "HSE06": 4.268, "dielectric-dependent hybrid": 5.15, "that hybrid with spin–orbit coupling": 5.15}, "structure_before_relaxing_A": {"symbols": ["O", "O", "O", "O", "O", "O", "O", "O", "O", "O", "O", "O", "Ga", "Ga", "Ga", "Ga", "Ga", "Ga", "Ga", "Ga"], "cell": [[12.142, 0.0, 0.0], [0.0, 3.007, 0.0], [-1.394873, 0.0, 5.67463]], "positions": [[1.849994, 0.0, 0.624209], [7.920994, 1.5035, 0.624209], [5.66395, 0.0, 1.45838], [11.73495, 1.5035, 1.45838], [9.431875, 0.0, 2.479813], [3.360875, 1.5035, 2.479813], [1.315253, 0.0, 3.194816], [7.386253, 1.5035, 3.194816], [5.083177, 0.0, 4.21625], [-0.987823, 1.5035, 4.21625], [8.897133, 0.0, 5.05042], [2.826133, 1.5035, 5.05042], [7.57573, 0.0, 1.781834], [1.50473, 1.5035, 1.781834], [3.171397, 0.0, 3.892796], [9.242397, 1.5035, 3.892796], [10.763271, 0.0, 1.163299], [4.692271, 1.5035, 1.163299], [-0.016144, 0.0, 4.51133], [6.054856, 1.5035, 4.51133]]}, "structure_after_relaxing_A": {"symbols": ["O", "O", "O", "O", "O", "O", "O", "O", "O", "O", "O", "O", "Ga", "Ga", "Ga", "Ga", "Ga", "Ga", "Ga", "Ga"], "cell": [[12.142, 0.0, 0.0], [0.0, 3.007, 0.0], [-1.383203, 0.0, 5.676808]], "positions": [[1.869191, 0.0, 0.626473], [7.940191, 1.5035, 0.626473], [5.665795, -0.0, 1.442296], [11.736795, 1.5035, 1.442296], [9.440105, 0.0, 2.485892], [3.369105, 1.5035, 2.485892], [1.318692, -0.0, 3.190916], [7.389692, 1.5035, 3.190916], [5.093002, 0.0, 4.234512], [-0.977998, 1.5035, 4.234512], [8.889607, -0.0, 5.050335], [2.818607, 1.5035, 5.050335], [7.559335, -0.0, 1.791732], [1.488335, 1.5035, 1.791732], [3.199462, -0.0, 3.885076], [9.270462, 1.5035, 3.885076], [10.735177, -0.0, 1.147103], [4.664177, 1.5035, 1.147103], [0.023621, 0.0, 4.529705], [6.094621, 1.5035, 4.529705]]}}, {"material": "β-Al₀.₇₅Ga₁.₂₅O₃", "is_an_ordered_model_of_an_alloy": true, "strains_along_the_cell_vectors_in_the_plane_percent": [0.46, 0.53], "principal_strains_in_the_plane_percent": [0.46, 0.53], "strain_along_the_growth_percent": -0.39, "mean_bonds_A": {"Al–O": 1.941, "Ga–O": 1.992, "Ga–O in tetrahedra": 1.846}, "electronic_permittivity_r2scan": 3.45, "share_of_exact_exchange": 0.289, "orbitals_of_the_edges_r2scan": {"valence": {"O 2p": 0.98, "Ga 4p": 0.008}, "conduction": {"O 2s": 0.308, "O 2p": 0.051, "Al 3s": 0.133, "Ga 4s": 0.497, "Ga 4p": 0.009}}, "gap_eV": {"r²SCAN": 3.602, "HSE06": 4.733, "dielectric-dependent hybrid": 5.868, "that hybrid with spin–orbit coupling": 5.868}, "structure_before_relaxing_A": {"symbols": ["O", "O", "O", "O", "O", "O", "O", "O", "O", "O", "O", "O", "Al", "Al", "Al", "Ga", "Ga", "Ga", "Ga", "Ga"], "cell": [[12.142, 0.0, 0.0], [0.0, 3.007, 0.0], [-1.374317, 0.0, 5.553356]], "positions": [[1.852255, 0.0, 0.610869], [7.923255, 1.5035, 0.610869], [5.669233, 0.0, 1.427213], [11.740233, 1.5035, 1.427213], [9.440858, 0.0, 2.426817], [3.369858, 1.5035, 2.426817], [1.326826, 0.0, 3.12654], [7.397826, 1.5035, 3.12654], [5.098451, 0.0, 4.126144], [-0.972549, 1.5035, 4.126144], [8.915428, 0.0, 4.942487], [2.844428, 1.5035, 4.942487], [7.582185, 0.0, 1.743754], [1.511185, 1.5035, 1.743754], [3.185499, 0.0, 3.809603], [9.256499, 1.5035, 3.809603], [10.767485, 0.0, 1.138438], [4.696485, 1.5035, 1.138438], [0.000198, 0.0, 4.414918], [6.071198, 1.5035, 4.414918]]}, "structure_after_relaxing_A": {"symbols": ["O", "O", "O", "O", "O", "O", "O", "O", "O", "O", "O", "O", "Al", "Al", "Al", "Ga", "Ga", "Ga", "Ga", "Ga"], "cell": [[12.142, 0.0, 0.0], [0.0, 3.007, 0.0], [-1.412011, 0.0, 5.548099]], "positions": [[1.831925, 0.0, 0.666479], [7.848498, 1.5035, 0.6295], [5.698442, 0.0, 1.426345], [11.814676, 1.5035, 1.457883], [9.376279, 0.0, 2.38338], [3.325556, 1.5035, 2.425727], [1.358662, 0.0, 3.124], [7.354118, 1.5035, 3.086882], [4.99525, 0.0, 4.095665], [-0.993959, 1.5035, 4.121655], [8.884372, 0.0, 4.957716], [2.838871, 1.5035, 4.893411], [7.539575, 0.0, 1.734055], [1.515917, 1.5035, 1.772174], [3.167516, 0.0, 3.784011], [9.234691, 1.5035, 3.797207], [10.79502, 0.0, 1.169947], [4.683179, 1.5035, 1.129076], [0.017679, 0.0, 4.430088], [6.013619, 1.5035, 4.395783]]}}], "superlattice": {"thicknesses_A": {"β-Al₀.₇₅Ga₁.₂₅O₃": 13.9, "β-Ga₂O₃": 14.2}, "atoms_held": [1, 4, 7, 10, 13, 16, 19, 21, 23, 25, 26, 28, 31, 34, 37, 39, 41, 44, 46, 48, 51, 53, 54, 56, 58, 60, 63, 66, 69, 72, 75, 78, 80, 82, 85, 88, 91, 93, 95, 98], "structure_before_relaxing_A": {"symbols": ["O", "O", "O", "O", "O", "O", "O", "O", "O", "O", "O", "O", "O", "O", "O", "O", "O", "O", "O", "O", "O", "O", "O", "O", "O", "O", "O", "O", "O", "O", "Al", "Al", "Al", "Al", "Al", "Al", "Al", "Al", "Ga", "Ga", "Ga", "Ga", "Ga", "Ga", "Ga", "Ga", "Ga", "Ga", "Ga", "Ga", "O", "O", "O", "O", "O", "O", "O", "O", "O", "O", "O", "O", "O", "O", "O", "O", "O", "O", "O", "O", "O", "O", "O", "O", "O", "O", "O", "O", "O", "O", "Ga", "Ga", "Ga", "Ga", "Ga", "Ga", "Ga", "Ga", "Ga", "Ga", "Ga", "Ga", "Ga", "Ga", "Ga", "Ga", "Ga", "Ga", "Ga", "Ga"], "cell": [[12.142, 0.0, 0.0], [0.0, 3.007, 0.0], [5.153965, 0.0, 28.062268]], "positions": [[1.831925, 0.0, 0.666479], [12.561914, 0.0, 6.214578], [11.149903, 0.0, 11.762677], [7.848498, 1.5035, 0.6295], [6.436487, 1.5035, 6.177599], [5.024476, 1.5035, 11.725698], [5.698442, 0.0, 1.426345], [4.286431, 0.0, 6.974444], [2.87442, 0.0, 12.522543], [11.814676, 1.5035, 1.457883], [10.402665, 1.5035, 7.005982], [8.990654, 1.5035, 12.554081], [9.376279, 0.0, 2.38338], [7.964268, 0.0, 7.931479], [6.552257, 0.0, 13.479578], [3.325556, 1.5035, 2.425727], [1.913545, 1.5035, 7.973826], [12.643534, 1.5035, 13.521925], [1.358662, 0.0, 3.124], [12.088651, 0.0, 8.672099], [7.354118, 1.5035, 3.086882], [5.942107, 1.5035, 8.634981], [4.99525, 0.0, 4.095665], [3.583239, 0.0, 9.643764], [11.148041, 1.5035, 4.121655], [9.73603, 1.5035, 9.669754], [8.884372, 0.0, 4.957716], [7.472361, 0.0, 10.505815], [2.838871, 1.5035, 4.893411], [13.56886, 1.5035, 10.44151], [7.539575, 0.0, 1.734055], [6.127564, 0.0, 7.282154], [4.715553, 0.0, 12.830253], [1.515917, 1.5035, 1.772174], [12.245906, 1.5035, 7.320273], [10.833895, 1.5035, 12.868372], [3.167516, 0.0, 3.784011], [1.755505, 0.0, 9.33211], [9.234691, 1.5035, 3.797207], [7.82268, 1.5035, 9.345306], [10.79502, 0.0, 1.169947], [9.383009, 0.0, 6.718046], [7.970998, 0.0, 12.266145], [4.683179, 1.5035, 1.129076], [3.271168, 1.5035, 6.677175], [14.001157, 1.5035, 12.225274], [12.159679, 0.0, 4.430088], [10.747668, 0.0, 9.978187], [6.013619, 1.5035, 4.395783], [4.601608, 1.5035, 9.943882], [9.789562, 0.0, 17.335125], [8.406359, 0.0, 23.011932], [3.718562, 1.5035, 17.335125], [14.477359, 1.5035, 23.011932], [13.586166, 0.0, 18.150948], [12.202963, 0.0, 23.827756], [7.515166, 1.5035, 18.150948], [6.131963, 1.5035, 23.827756], [5.218476, 0.0, 19.194544], [15.977273, 0.0, 24.871352], [11.289476, 1.5035, 19.194544], [9.906273, 1.5035, 24.871352], [10.622266, 0.0, 14.22276], [9.239063, 0.0, 19.899568], [7.85586, 0.0, 25.576375], [4.551266, 1.5035, 14.22276], [15.310063, 1.5035, 19.899568], [13.92686, 1.5035, 25.576375], [14.396576, 0.0, 15.266355], [13.013373, 0.0, 20.943163], [11.63017, 0.0, 26.619972], [8.325576, 1.5035, 15.266355], [6.942373, 1.5035, 20.943163], [5.55917, 1.5035, 26.619972], [6.051181, 0.0, 16.082179], [4.667978, 0.0, 21.758987], [15.426775, 0.0, 27.435794], [12.122181, 1.5035, 16.082179], [10.738978, 1.5035, 21.758987], [9.355775, 1.5035, 27.435794], [15.479706, 0.0, 18.500384], [14.096503, 0.0, 24.177192], [9.408706, 1.5035, 18.500384], [8.025503, 1.5035, 24.177192], [12.503036, 0.0, 14.916919], [11.119833, 0.0, 20.593728], [9.73663, 0.0, 26.270536], [6.432036, 1.5035, 14.916919], [5.048833, 1.5035, 20.593728], [15.80763, 1.5035, 26.270536], [6.513548, 0.0, 17.855755], [5.130345, 0.0, 23.532562], [12.584548, 1.5035, 17.855755], [11.201345, 1.5035, 23.532562], [9.327195, 0.0, 15.561548], [7.943992, 0.0, 21.238356], [6.560789, 0.0, 26.915165], [3.256195, 1.5035, 15.561548], [14.014992, 1.5035, 21.238356], [12.631789, 1.5035, 26.915165]]}, "structure_after_relaxing_A": {"symbols": ["O", "O", "O", "O", "O", "O", "O", "O", "O", "O", "O", "O", "O", "O", "O", "O", "O", "O", "O", "O", "O", "O", "O", "O", "O", "O", "O", "O", "O", "O", "Al", "Al", "Al", "Al", "Al", "Al", "Al", "Al", "Ga", "Ga", "Ga", "Ga", "Ga", "Ga", "Ga", "Ga", "Ga", "Ga", "Ga", "Ga", "O", "O", "O", "O", "O", "O", "O", "O", "O", "O", "O", "O", "O", "O", "O", "O", "O", "O", "O", "O", "O", "O", "O", "O", "O", "O", "O", "O", "O", "O", "Ga", "Ga", "Ga", "Ga", "Ga", "Ga", "Ga", "Ga", "Ga", "Ga", "Ga", "Ga", "Ga", "Ga", "Ga", "Ga", "Ga", "Ga", "Ga", "Ga"], "cell": [[12.142, 0.0, 0.0], [0.0, 3.007, 0.0], [5.153965, 0.0, 28.062268]], "positions": [[1.814963, 0.0, 0.655642], [12.561914, 0.0, 6.214578], [11.137447, -0.0, 11.76456], [7.868165, 1.5035, 0.64009], [6.436487, 1.5035, 6.177599], [5.025456, 1.5035, 11.734392], [5.70824, 0.0, 1.419322], [4.286431, 0.0, 6.974444], [2.879905, 0.0, 12.54584], [11.802508, 1.5035, 1.446636], [10.402665, 1.5035, 7.005982], [8.97435, 1.5035, 12.558176], [9.381406, 0.0, 2.383859], [7.964268, 0.0, 7.931479], [6.558663, 0.0, 13.499584], [3.32108, 1.5035, 2.424772], [1.913545, 1.5035, 7.973826], [12.641889, 1.5035, 13.504786], [1.354768, 0.0, 3.119138], [12.088651, 0.0, 8.672099], [7.355398, 1.5035, 3.089045], [5.942107, 1.5035, 8.634981], [4.994412, -0.0, 4.090117], [3.583239, 0.0, 9.643764], [11.149627, 1.5035, 4.12441], [9.73603, 1.5035, 9.669754], [8.884372, 0.0, 4.957716], [7.466908, -0.0, 10.506053], [2.838871, 1.5035, 4.893411], [13.574926, 1.5035, 10.445038], [7.549055, 0.0, 1.739841], [6.127564, 0.0, 7.282154], [4.723818, 0.0, 12.845997], [1.505777, 1.5035, 1.759869], [12.245906, 1.5035, 7.320273], [10.815812, 1.5035, 12.870498], [3.162321, -0.0, 3.781408], [1.755505, 0.0, 9.33211], [9.240192, 1.5035, 3.795817], [7.82268, 1.5035, 9.345306], [10.784737, -0.0, 1.144873], [9.383009, 0.0, 6.718046], [7.96118, 0.0, 12.268558], [4.688207, 1.5035, 1.143869], [3.271168, 1.5035, 6.677175], [14.013877, 1.5035, 12.227146], [12.159679, 0.0, 4.430088], [10.746593, 0.0, 9.978889], [6.013619, 1.5035, 4.395783], [4.603977, 1.5035, 9.948455], [9.787151, -0.0, 17.330988], [8.406359, 0.0, 23.011932], [3.719202, 1.5035, 17.33101], [14.477359, 1.5035, 23.011932], [13.586166, 0.0, 18.150948], [12.205058, -0.0, 23.822768], [7.515166, 1.5035, 18.150948], [6.132507, 1.5035, 23.823534], [5.218476, 0.0, 19.194544], [15.978099, -0.0, 24.871119], [11.289476, 1.5035, 19.194544], [9.903651, 1.5035, 24.867994], [10.625752, 0.0, 14.209981], [9.239063, 0.0, 19.899568], [7.855862, 0.0, 25.581413], [4.549109, 1.5035, 14.196298], [15.310063, 1.5035, 19.899568], [13.931207, 1.5035, 25.583978], [14.394601, -0.0, 15.272237], [13.013373, 0.0, 20.943163], [11.628764, -0.0, 26.598693], [8.315685, 1.5035, 15.266701], [6.942373, 1.5035, 20.943163], [5.567283, 1.5035, 26.614481], [6.042073, 0.0, 16.081778], [4.667978, 0.0, 21.758987], [15.446071, -0.0, 27.442628], [12.119953, 1.5035, 16.083013], [10.738978, 1.5035, 21.758987], [9.354749, 1.5035, 27.43777], [15.479706, 0.0, 18.500384], [14.096671, -0.0, 24.180273], [9.408706, 1.5035, 18.500384], [8.023777, 1.5035, 24.179356], [12.502371, 0.0, 14.921713], [11.119833, 0.0, 20.593728], [9.736543, 0.0, 26.267768], [6.416761, 1.5035, 14.918251], [5.048833, 1.5035, 20.593728], [15.815711, 1.5035, 26.27046], [6.513197, 0.0, 17.856759], [5.130345, 0.0, 23.532562], [12.585819, 1.5035, 17.85761], [11.201345, 1.5035, 23.532562], [9.330526, -0.0, 15.55595], [7.943992, 0.0, 21.238356], [6.566071, -0.0, 26.929474], [3.264726, 1.5035, 15.553389], [14.014992, 1.5035, 21.238356], [12.625632, 1.5035, 26.91691]]}}, "run_times": ["r²SCAN relaxation of a strained layer in the DFT code, 2 runs (20 atoms): 13 to 29 s each on 16 vCPUs (AMD EPYC).", "r²SCAN bands and permittivity of a strained layer in the DFT code, 2 runs (20 atoms): 65 to 75 s each on 16 vCPUs (AMD EPYC).", "r²SCAN, HSE06, dielectric-dependent hybrid and spin–orbit levels of a strained layer in the DFT code, 2 runs (20 atoms): 119 to 167 s each on 16 vCPUs (AMD EPYC, Intel Xeon).", "r²SCAN relaxation of the superlattice (100 atoms): 100 s on 16 vCPUs (Intel Xeon)."]}